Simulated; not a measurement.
{"formula": "La2Pt8B", "space_group": "Amm2", "property": "orbital make-up of the electronic states", "method": {"name": "r²SCAN, with Löwdin's projections of the states", "program": "our DFT code", "known_error": "In our tests on 61 crystals, our DFT code and VASP agreed within 0.05 eV on a centre and 1 point on a share nine times in ten, but another choice of orbitals often changes a share by 10 to 60% of itself, and typically moves a centre by 0.1 eV, or by 0.3 for an early metal's d and 0.7 for a metal's p."}, "notes": ["Our DFT code projects the states on free atoms' orbitals, made orthogonal by Löwdin's method, and our own script averages over energy, so counts and shares are approximate.", "A shell's centre is the mean energy of the middle 80% of its filled states, over all its element's atoms, and its marks are the means around their 10% and 90% points. Its count includes its share of the bonds, so a formally empty shell has one too.", "Energies are from the Fermi level, and states are counted down to −12 eV, or −17 for La 5d and B 2p. A shell may have gaps between its marks, so its centre is a mean and needn't be a level. Weight in a distant band can pull a mark far out, and the centre too.", "Densities of states are of both spins, and are converged to about 5%, except beside narrow peaks and in dips. Those at the Fermi level are averaged over about 0.1 eV, so beside a steep edge they take in its tail.", "The rest of the states lies in shells that aren't named, such as most elements' outer s, or in no orbital, as between the atoms. Most metals' empty p shells aren't projected on, so their neighbours' counts and shares take in part of that weight.", "The d shell of La is wide enough to take in part of the neighbours' states, so its weight in the filled states and at the Fermi level can be too high.", "The f shell of La is empty in the free atom, so its count is mixed in from other states, and its weight in the filled states and at the Fermi level depends much on the projection.", "These states are calculated without spin–orbit coupling, which would split Pt 5d."], "structure": {"cell": {"a": 4.257, "b": 17.209, "c": 5.391}, "sites": [["La", "4d", 0, 0.1199, 0], ["Pt", "2a", 0, 0, 0.4625], ["Pt", "2b", 0.5, 0, 0.8762], ["Pt", "4d", 0, 0.1975, 0.4994], ["Pt", "4e", 0.5, 0.1034, 0.4751], ["Pt", "4e", 0.5, 0.2506, 0.2485], ["B", "2b", 0.5, 0, 0.2659]], "relaxed_in": "r²SCAN", "starting_structure": "a calculated one, made by putting other elements into a structure from the Materials Project or the Crystallography Open Database and relaxing it with the learned potential PET-OMat"}, "values": {"filled_shells": {"La 5d": {"electrons_per_atom": 2.0, "centre_eV": -3.48, "lower_mark_eV": -6.3, "upper_mark_eV": -1.0}, "La 4f": {"electrons_per_atom": 0.2, "centre_eV": -2.4, "lower_mark_eV": -5.0, "upper_mark_eV": -0.6}, "Pt 5d": {"electrons_per_atom": 8.9, "centre_eV": -3.35, "lower_mark_eV": -5.7, "upper_mark_eV": -1.3}, "B 2p": {"electrons_per_atom": 2.5, "centre_eV": -4.34, "lower_mark_eV": -6.7, "upper_mark_eV": -1.0}}, "states_at_the_fermi_level_per_eV_per_atom": 0.31, "mean_states_per_eV_per_atom_in_ranges_from_the_fermi_level": {"−1.5 to 0 eV": 0.7, "−0.3 to 0 eV": 0.34, "0 to 0.3 eV": 0.39, "0 to 1.5 eV": 0.39}, "shares_at_the_fermi_level_percent": {"Pt 5d": 65, "La 5d": 10, "B 2p": 4, "La 4f": 2, "the rest": 19}, "states_at_the_fermi_level_per_eV_per_atom_of_its_element": {"La 5d": 0.17, "La 4f": 0.028, "Pt 5d": 0.28, "B 2p": 0.15}}, "ground_state": {"method": "r²SCAN", "program": "our DFT code", "energy_above_hull_meV_per_atom": 0, "magnetic_order": "none"}, "notes_on_the_results": {"notes": ["Within 1.5 eV of the Fermi level the density of states, per eV and atom and averaged over about 0.1 eV, is highest (1.42) at the lower end of that range. Within 1.5 eV of the Fermi level it is lowest (0.28) at +0.90 eV."]}, "run_times": {"this_property": ["Our DFT code, r²SCAN single point with density of states (11 atoms, 392 k-points, 2,704-point k-mesh for the density of states): 2.0 min on 16 vCPUs (AMD EPYC)."]}}